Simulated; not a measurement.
{"material": "amorphous SiO₂/largely crystalline HfO₂ with an oxide layer of 75% Ag and 25% B", "family": "dipole layers between amorphous silica and largely crystalline hafnia", "design": {"dopant": "B", "codopant": "Ag", "share": 75}, "added_cations_1e14_per_cm2": {"Ag": 5.44, "B": 1.81}, "method": "Learned potentials made this structure. NEP89 quenched the two films, and PET-MAD relaxed them, and then, with every mass set to 25 u, melted the middle of the stack at 5000 K, held it at 3200 K for 4.5 ps, cooled it to 1400 K in 9 ps and then to 100 K, and relaxed it. r²SCAN at 500 eV (PAW, Γ point, dipole correction) then relaxed it for up to 12 steps, towards 0.12 eV/Å. Atoms tagged 0 stayed where the potentials put them, and those tagged 2 moved as one body. The undoped stacks' and crystalline oxides' values were calculated beforehand in the DFT code, with the same PAW files. A threshold shift is the vacuum step of a blank, which is the same stack with a layer of HfO₂, less this stack's.", "check_against_measurements": "This method missed its check: for six elements, differences between mean shifts were 0.32 V off, where 0.25 was allowed and predicting no change gives 0.44. That supports a large change's direction, and not its size. The other quantities are unchecked. No measured shift was compared for Ag. No measured shift was compared for B.", "limits": "There is no silicon channel, gate metal or fixed charge, and the layer was put at the interface by hand. The potentials have no explicit long-range electrostatics. PET-MAD's energies favour large dipoles more than r²SCAN's do, so it probably exaggerates differences between layers. The slab's free faces can set its gap. The melt's height is fixed by an assumed volume for each oxide, which the added thickness mostly repeats.", "note": "This is one small glass. Its step scatters from glass to glass by 0.6 to 1.2 V, depending on the layer, so only the mean of many is a prediction. A state's shares are as the DFT code divides it among the atoms, and another division would give other shares.", "zero_of_the_shifts": "The blank only adds HfO₂ to HfO₂, which should shift nothing, yet its vacuum step lies 0.26 ± 0.05 V from that of the stack with no layer, for an unknown cause. So the zero of these shifts is unsure by about that much, and those from the blank were mostly more negative than the measured ones.", "threshold_shift_of_all_cells_V": {"mean": -0.777, "standard_error": 0.094, "cells": 124, "mean_from_the_stack_with_no_layer": -0.51}, "r2SCAN": {"vacuum_step_hafnia_less_silica_eV": -0.807, "slab_gap_eV": 2.151, "highest_filled_state_shares": {"O": 0.38, "Si": 0.01, "Hf": 0.02, "Ag": 0.59, "B": 0.0}, "lowest_empty_state_shares": {"O": 0.38, "Si": 0.04, "Hf": 0.01, "Ag": 0.57, "B": 0.0}, "threshold_shift_V": -0.694, "largest_force_left_eV_per_angstrom": 0.165, "dopants": {"Ag": {"effective_coordination_number": 3.26, "oxygen_bond_angstrom": 2.376, "share_of_its_oxygens_on_Si": 0.67, "share_of_its_oxygens_on_Hf": 0.39}, "B": {"effective_coordination_number": 3.42, "oxygen_bond_angstrom": 1.413, "share_of_its_oxygens_on_Si": 0.5, "share_of_its_oxygens_on_Hf": 0.33}}, "Si_O_Si_bridges": 43, "oxygens_on_one_Si": 10, "O_O_bonds": 0}, "structure_from_the_learned_potentials": {"cell_angstrom": [10.5, 10.5, 28.0], "elements": "O Si O O O O Si O O O Si O O O Si O O Si O Si O Si O O O Si O Si Si O Si Si O O O O Si O O O O O Si O O O O O Si Si Si Si O O O O O O O O Si O O Si Si Si O O Si O Si O O Hf O Hf Hf Hf Hf O Hf O Hf Hf O O Hf O Hf O Hf O Hf O O Hf O O O Hf O Hf O O O O O O O O O O Hf O O O O O O O O O O O Hf Hf Hf O Hf O O Hf O O O O Hf O Hf O Hf O O O O Ag B O B Ag Ag O O Ag O O Ag Ag", "tags": "01010000100110100100010101110100001000111101111011010101101111101001001111221122122112121211222211111221222112212122211112221221111212111222212111111111111111", "positions_angstrom": [[2.121, 7.28, 5.119], [6.467, 8.915, 9.77], [10.264, 1.556, 7.854], [8.127, 2.615, 13.766], [2.691, 8.242, 7.608], [8.355, 8.876, 6.673], [4.831, 10.38, 6.002], [0.05, 10.174, 5.893], [8.098, 10.111, 11.99], [6.27, 8.581, 8.241], [0.687, 0.964, 6.63], [1.719, 1.466, 14.084], [1.366, 2.654, 9.853], [10.127, 7.461, 5.49], [0.87, 7.776, 11.268], [0.096, 8.623, 7.906], [5.405, 4.219, 6.268], [5.472, 4.759, 9.947], [1.073, 3.748, 7.458], [0.381, 2.865, 8.613], [3.674, 9.359, 5.424], [8.41, 3.625, 10.268], [3.021, 3.514, 5.596], [8.741, 7.361, 12.595], [0.8, 4.905, 5.135], [6.128, 6.311, 14.513], [9.314, 5.06, 13.787], [8.001, 4.133, 14.329], [0.868, 6.426, 5.702], [6.922, 4.045, 9.814], [1.425, 3.586, 5.883], [3.498, 0.993, 8.225], [4.831, 1.484, 5.528], [4.603, 10.494, 7.595], [6.941, 10.478, 9.75], [6.742, 6.724, 6.511], [9.913, 8.779, 6.443], [4.023, 2.496, 7.827], [3.734, 1.001, 9.862], [4.494, 3.505, 10.462], [7.706, 8.026, 10.333], [8.791, 4.798, 11.328], [6.857, 8.356, 6.755], [5.226, 5.919, 11.054], [3.485, 7.482, 12.416], [9.53, 3.68, 9.115], [10.107, 8.716, 10.863], [1.055, 6.288, 7.321], [4.983, 7.326, 11.891], [9.412, 5.841, 12.376], [1.317, 7.613, 8.211], [8.638, 8.617, 11.501], [0.813, 2.128, 5.48], [1.466, 8.599, 12.482], [2.126, 0.716, 7.373], [5.952, 1.467, 11.528], [3.656, 1.82, 12.45], [6.137, 9.443, 5.759], [8.388, 2.07, 10.824], [1.546, 7.372, 9.815], [4.452, 1.938, 11.026], [4.207, 1.075, 15.09], [5.936, 7.315, 13.22], [5.452, 5.758, 6.882], [7.373, 0.819, 11.064], [3.242, 7.932, 6.09], [4.287, 6.706, 6.275], [5.288, 8.558, 10.824], [4.372, 2.923, 6.284], [5.309, 5.519, 8.488], [3.229, 0.834, 13.773], [0.41, 6.246, 11.811], [2.584, 9.964, 17.215], [8.046, 5.704, 17.199], [2.622, 3.487, 20.86], [4.372, 4.902, 21.346], [4.279, 5.813, 17.293], [9.635, 3.252, 18.764], [4.372, 10.149, 21.36], [6.126, 6.014, 21.066], [6.102, 8.675, 18.769], [9.621, 3.484, 20.864], [0.872, 4.899, 21.346], [2.66, 8.599, 18.664], [6.072, 4.941, 17.452], [2.622, 0.762, 21.064], [9.56, 8.452, 18.671], [4.371, 8.775, 22.831], [0.845, 0.688, 17.641], [7.868, 3.526, 22.819], [4.32, 0.78, 17.241], [7.659, 7.42, 18.543], [9.623, 2.233, 22.448], [2.621, 8.735, 20.876], [4.368, 3.53, 22.817], [0.873, 10.147, 21.36], [6.211, 1.947, 17.112], [0.956, 4.641, 19.236], [2.462, 1.929, 17.135], [0.889, 5.913, 17.527], [2.617, 4.624, 17.2], [7.874, 4.899, 21.349], [0.871, 6.333, 22.877], [9.597, 9.865, 17.253], [4.372, 1.09, 22.876], [6.119, 3.489, 20.862], [6.119, 8.737, 20.876], [9.617, 1.827, 17.185], [7.858, 2.114, 19.052], [0.872, 1.089, 22.878], [0.875, 3.528, 22.817], [2.532, 8.043, 14.597], [2.622, 7.48, 22.455], [4.291, 4.629, 19.194], [7.877, 6.333, 22.88], [9.622, 0.756, 21.068], [6.124, 0.762, 21.066], [2.573, 7.245, 16.875], [0.855, 2.09, 19.086], [7.971, 4.137, 15.906], [0.888, 9.899, 19.206], [9.623, 6.012, 21.062], [9.62, 8.733, 20.875], [4.372, 6.334, 22.875], [6.124, 3.339, 18.709], [7.87, 10.147, 21.362], [6.122, 2.237, 22.447], [7.961, 4.631, 19.127], [2.62, 3.253, 18.762], [4.325, 9.918, 19.177], [9.878, 4.601, 17.306], [2.623, 2.238, 22.445], [4.377, 2.126, 18.789], [2.621, 6.014, 21.061], [0.94, 7.419, 18.909], [6.119, 9.944, 17.218], [7.859, 0.732, 17.622], [7.872, 1.088, 22.881], [9.624, 7.48, 22.455], [0.872, 8.775, 22.831], [6.124, 7.482, 22.457], [4.491, 7.422, 18.512], [7.867, 8.774, 22.833], [6.656, 4.906, 13.795], [7.273, 6.8, 15.571], [9.62, 7.516, 14.879], [2.119, 7.157, 15.48], [3.332, 9.824, 13.266], [2.729, 8.483, 13.212], [1.162, 1.987, 11.892], [6.233, 1.781, 14.493], [7.871, 9.912, 19.222], [9.69, 7.077, 17.141], [1.804, 4.686, 10.672], [4.756, 6.091, 15.364], [1.194, 6.143, 15.381], [10.092, 1.896, 14.167], [1.738, 3.572, 15.214]]}, "structure_after_r2SCAN": {"cell_angstrom": [10.5, 10.5, 28.0], "elements": "O Si O O O O Si O O O Si O O O Si O O Si O Si O Si O O O Si O Si Si O Si Si O O O O Si O O O O O Si O O O O O Si Si Si Si O O O O O O O O Si O O Si Si Si O O Si O Si O O Hf O Hf Hf Hf Hf O Hf O Hf Hf O O Hf O Hf O Hf O Hf O O Hf O O O Hf O Hf O O O O O O O O O O Hf O O O O O O O O O O O Hf Hf Hf O Hf O O Hf O O O O Hf O Hf O Hf O O O O Ag B O B Ag Ag O O Ag O O Ag Ag", "tags": "01010000100110100100010101110100001000111101111011010101101111101001001111221122122112121211222211111221222112212122211112221221111212111222212111111111111111", "positions_angstrom": [[2.121, 7.28, 5.119], [6.489, 9.026, 9.722], [10.264, 1.556, 7.854], [8.416, 2.767, 13.589], [2.691, 8.242, 7.608], [8.355, 8.876, 6.673], [4.831, 10.38, 6.002], [0.05, 10.174, 5.893], [8.123, 10.204, 11.93], [6.27, 8.581, 8.241], [0.687, 0.964, 6.63], [1.831, 1.36, 14.149], [1.282, 2.535, 9.902], [10.127, 7.461, 5.49], [0.912, 7.879, 11.208], [0.096, 8.623, 7.906], [5.405, 4.219, 6.268], [5.504, 4.838, 9.945], [1.073, 3.748, 7.458], [0.381, 2.865, 8.613], [3.674, 9.359, 5.424], [8.486, 3.751, 10.301], [3.021, 3.514, 5.596], [8.845, 7.471, 12.577], [0.8, 4.905, 5.135], [6.335, 6.468, 14.136], [9.545, 5.194, 13.817], [8.202, 4.254, 14.204], [0.868, 6.426, 5.702], [7.023, 4.28, 9.916], [1.425, 3.586, 5.883], [3.498, 0.993, 8.225], [4.831, 1.484, 5.528], [4.603, 10.494, 7.595], [7.001, 10.574, 9.667], [6.742, 6.724, 6.511], [9.913, 8.779, 6.443], [4.023, 2.496, 7.827], [3.7, 1.026, 9.856], [4.585, 3.539, 10.334], [7.675, 8.107, 10.341], [9.033, 4.881, 11.342], [6.857, 8.356, 6.755], [5.115, 6.009, 10.984], [3.458, 7.699, 12.207], [9.552, 3.728, 9.094], [10.102, 8.766, 10.781], [1.055, 6.288, 7.321], [4.954, 7.471, 11.695], [9.554, 5.974, 12.417], [1.317, 7.613, 8.211], [8.646, 8.687, 11.471], [0.813, 2.128, 5.48], [1.48, 8.914, 12.308], [2.126, 0.716, 7.373], [5.912, 1.476, 11.471], [3.557, 2.15, 12.312], [6.137, 9.443, 5.759], [8.359, 2.179, 10.804], [1.581, 7.447, 9.794], [4.443, 2.034, 10.949], [4.469, 1.179, 14.686], [6.045, 7.502, 12.895], [5.452, 5.758, 6.882], [7.376, 0.906, 11.007], [3.242, 7.932, 6.09], [4.287, 6.706, 6.275], [5.227, 8.71, 10.656], [4.372, 2.923, 6.284], [5.309, 5.519, 8.488], [3.322, 1.017, 13.541], [0.555, 6.389, 11.867], [2.871, 10.289, 16.7], [8.325, 6.097, 16.74], [2.911, 3.877, 20.279], [4.661, 5.292, 20.765], [4.504, 6.166, 16.848], [9.928, 3.609, 18.162], [4.661, 10.539, 20.778], [6.415, 6.404, 20.484], [6.419, 9.016, 18.207], [9.91, 3.874, 20.283], [1.161, 5.289, 20.765], [2.937, 8.957, 18.14], [6.335, 5.462, 17.117], [2.911, 1.152, 20.482], [9.875, 8.854, 18.115], [4.66, 9.165, 22.25], [1.162, 1.05, 16.985], [8.157, 3.916, 22.237], [4.634, 1.097, 16.832], [7.982, 7.784, 18.069], [9.912, 2.623, 21.867], [2.91, 9.126, 20.295], [4.657, 3.92, 22.236], [1.162, 10.537, 20.778], [6.432, 2.251, 16.592], [1.214, 5.01, 18.66], [2.835, 2.268, 16.621], [1.133, 6.277, 16.971], [2.838, 4.962, 16.615], [8.163, 5.289, 20.768], [1.16, 6.724, 22.296], [9.898, 10.172, 16.561], [4.662, 1.48, 22.295], [6.408, 3.879, 20.281], [6.408, 9.127, 20.295], [9.915, 2.162, 16.593], [8.15, 2.489, 18.437], [1.162, 1.479, 22.296], [1.164, 3.918, 22.235], [2.828, 8.631, 14.327], [2.911, 7.87, 21.874], [4.478, 5.024, 18.638], [8.166, 6.723, 22.298], [9.911, 1.146, 20.487], [6.413, 1.152, 20.484], [2.882, 7.592, 16.438], [1.14, 2.451, 18.456], [7.999, 4.256, 15.773], [1.115, 10.284, 18.599], [9.912, 6.402, 20.48], [9.909, 9.123, 20.293], [4.661, 6.725, 22.294], [6.445, 3.706, 18.13], [8.16, 10.537, 20.78], [6.411, 2.627, 21.865], [8.293, 4.996, 18.599], [2.894, 3.616, 18.206], [4.641, 10.319, 18.607], [10.161, 4.958, 16.687], [2.912, 2.628, 21.864], [4.686, 2.538, 18.309], [2.91, 6.404, 20.48], [1.211, 7.789, 18.366], [6.452, 10.252, 16.645], [8.152, 1.095, 17.013], [8.161, 1.478, 22.3], [9.913, 7.87, 21.874], [1.161, 9.165, 22.25], [6.413, 7.872, 21.876], [4.785, 7.825, 18.008], [8.156, 9.164, 22.251], [6.946, 5.061, 13.488], [7.455, 7.044, 15.154], [10.201, 8.59, 14.581], [2.397, 7.624, 15.081], [3.446, 10.148, 12.679], [2.862, 8.836, 12.908], [1.235, 0.746, 11.375], [6.495, 1.833, 14.084], [8.206, 10.304, 18.623], [9.95, 7.448, 16.613], [1.502, 4.331, 11.13], [4.933, 6.213, 14.897], [1.441, 6.693, 14.862], [10.414, 2.071, 13.658], [2.072, 3.733, 14.751]]}, "run_times": ["melt and quench of 2 cells with the learned potential PET-MAD, 64 runs (158 atoms): 3,214 to 6,331 s each on 4 vCPUs (AMD EPYC, Intel Xeon).", "r²SCAN relaxation, 126 runs (158 atoms): 135 to 856 s each on 16 vCPUs (AMD EPYC, Intel Xeon).", "HSE06 single point, 4 runs (158 atoms): 378 to 540 s each on 16 vCPUs (AMD EPYC)."]}